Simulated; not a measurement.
{"formula": "BaLaMnSe3", "space_group": "Cmcm", "property": "magnetic moments under pressure", "method": {"name": "r²SCAN+rVV10, from cells of slightly less and more volume with the shape and atoms relaxed, at 0 K", "program": "dft", "known_error": "In our tests of r²SCAN on three strongly magnetic metals, the net moment's fall with pressure was within 12% of the measured one in two of them, but three times too small in YFe₂, and in 29 crystals whose d ln m/d ln V was 1 or more, another meta-GGA found no magnetic order in half, and typically differed by a factor of two in the rest."}, "notes": ["The remaining notes are on the crystal's structure and ground state.", "Without a U, r²SCAN+rVV10 can turn an insulating sulfide or selenide with moments into a metal, as r²SCAN did GaV₄S₈ in our tests, though most such metals had no gap in HSE06 either.", "r²SCAN+rVV10 can give a metal moments that are too large, or that the real one lacks, and can choose the wrong order."], "caution": "Some of these results are doubtful; see the notes after them.", "values": {"log_moment_slope_with_log_volume": 0.21, "hydrostatic_bulk_modulus_GPa": 43.5}, "structure": {"cell": {"a": 4.288, "b": 14.13, "c": 11.225}, "sites": [["Ba", "4c", 0, 0.2576, 0.25], ["La", "4a", 0, 0, 0], ["Mn", "4c", 0, 0.533, 0.25], ["Se", "4c", 0, 0.9307, 0.25], ["Se", "8f", 0, 0.3587, 0.5735]], "relaxed_in": "r²SCAN+rVV10", "starting_structure": "a calculated one from the Open Quantum Materials Database"}, "ground_state": {"method": "r²SCAN+rVV10", "program": "dft", "energy_above_hull_meV_per_atom": 105, "magnetic_order": "ferromagnetic", "kind_of_order_is_decided_in_this_method": false}, "notes_on_the_results": {"notes": ["With 2% less and more volume (steps of 0.02 in ln V), and the shape and atoms relaxed, in the same magnetic order, the pressure changes by +0.91 and −0.83 GPa, which is a bulk modulus of 43.5 GPa. Each 1% of volume changes a by 0.22%, b by 0.43% and c by 0.35%.", "The integral of the spin density's size, which is 0.79 μB per atom, changes by −0.42% when squeezed and by +0.43% when stretched, so d ln m/d ln V is 0.21. The net moment changes by −0.004 and +0.003 μB per formula unit.", "In this method a strain lowers the structure's energy, so it is mechanically unstable, and these results are for it with its symmetry kept.", "The remaining notes are on the crystal's structure and ground state.", "The magnetic order is undecided, since the lowest states are too close to rank with confidence."]}, "run_times": {"this_property": ["r²SCAN+rVV10 relaxation in a fixed cell, 6 runs (12 atoms, 288 k-points, spin-polarised): from 37 s (1 step) to 1.9 min (4 steps) on 16 vCPUs, summing to 8.1 min."]}}